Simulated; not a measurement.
{"formula": "Nd3InS6", "space_group": "Pnnm", "property": "refractive index and optical absorption", "method": {"name": "r²SCAN by independent particles, moved to HSE06's gap, without excitons, local fields, phonons or spin–orbit coupling", "program": "our DFT code", "known_error": "We have no test with 4f electrons held in the core, and in our tests on 54 other crystals with direct gaps over 1.2 eV, it missed the refractive index measured below the gap by 3% on average."}, "notes": ["The 4f electrons of Nd are held in the core, so every transition from or to them is missing, and the real crystal can absorb light below these onsets.", "Spin–orbit coupling, which is left out, may lower the onsets.", "The onsets share the error of HSE06's gap. In our tests on six semiconductors with 4f electrons in the core, HSE06's gap was narrower than the measured one, mostly an edge of absorption, by 0.35 eV on average and by up to 0.6.", "The remaining notes are on the crystal's structure and ground state.", "Nd is calculated as trivalent, with its 4f electrons held in the core, so their moment and levels are left out. Its PAW file is pslibrary's, regenerated with an added f projector that was set by agreement with VASP.", "The gap in r²SCAN is typically 20 to 30% too narrow, by our tests."], "caution": "Some of these results are doubtful; see the notes after them.", "values": {"refractive_index_at_long_wavelengths": 2.66, "electronic_permittivity": 7.07, "refractive_index_at_589_nm": 2.9, "refractive_index_at_589_nm_by_polarisation": {"along a": 2.84, "along b": 2.97, "along c": 2.89}, "birefringence_at_long_wavelengths": 0.06, "birefringence_at_589_nm": 0.126, "abbe_number": null, "onset_of_direct_absorption_at_1_per_μm_eV": 2.3, "onset_above_band_gap_eV": 0.57, "onset_of_direct_absorption_at_10_per_μm_eV": 3.3, "direct_absorption_at_589_nm_per_μm": 0.41, "efficiency_of_an_ideal_solar_cell_0.5_μm_thick_by_direct_absorption_percent": 14.3}, "structure": {"cell": {"a": 13.866, "b": 16.783, "c": 3.971}, "sites": [["Nd", "4g", 0.2476, 0.1055, 0], ["Nd", "4g", 0.3116, 0.8539, 0], ["Nd", "4g", 0.4591, 0.2777, 0], ["In", "2a", 0, 0, 0], ["In", "2c", 0, 0.5, 0], ["S", "4g", 0.1107, 0.2522, 0], ["S", "4g", 0.1125, 0.8869, 0], ["S", "4g", 0.182, 0.7138, 0], ["S", "4g", 0.1878, 0.4806, 0], ["S", "4g", 0.4065, 0.5823, 0], ["S", "4g", 0.4791, 0.1025, 0]], "relaxed_in": "r²SCAN", "starting_structure": "a calculated one from the Materials Project"}, "ground_state": {"method": "r²SCAN", "program": "our DFT code", "energy_above_hull_meV_per_atom": 0, "magnetic_order_without_4f_moments": "none"}, "notes_on_the_results": {"notes": ["Every transition is moved up by 0.48 eV, which makes the least direct gap 1.75 eV, as in HSE06. That is also its band gap, to within 0.02 eV.", "The transition across r²SCAN's least direct gap, at Γ, is forbidden or nearly so: its Kane energy 2|p|²/m is under 0.01 eV. The first transition at that point whose mean Kane energy is 1 eV or more lies 0.76 eV higher.", "Direct absorption that is under 1 per μm, but can still matter in a thick piece, begins at the least direct gap of 1.75 eV.", "Some polarisation reaches 1 per μm at 2.14 eV, and at 2.40 eV all of them do, a spread of 0.26 eV. By axis, it is first reached at 2.34 eV along a, 2.14 eV along b and 2.40 eV along c.", "Up to 9 eV, the mean ε₂, smoothed, has a peak of 12 at 5.4 eV.", "Light of 589 nm lies above the direct gap, so the index there is the real part of a complex one, which we haven't tested and which can change fast with the wavelength. The mean index rises by 0.2014 from 656 to 486 nm, for an Abbe number of 9.5, which doesn't count, since the crystal absorbs at or near those wavelengths.", "Sunlight (AM1.5G) offers 21.5 mA/cm² above the band gap of 1.73 eV, of which a film 500 nm thick on a mirror, with no reflection at its front, absorbs 11.0. With only the radiative loss of a perfect absorber with that gap, a film's efficiency would be 14.3%.", "The remaining notes are on the crystal's structure and ground state.", "The crystal's relaxation moved far from the starting structure.", "The crystal's relaxation began in space group P2_12_12 with 40 atoms in the primitive cell, and ended within 0.03 Å of the higher symmetry of space group Pnnm."]}, "run_times": {"this_property": ["Our DFT code, HSE06 single point with band energies (40 atoms, 6 k-points, bands at 2 k-points): 5.4 min on 32 vCPUs (AMD EPYC).", "Our DFT code, r²SCAN single point with independent-particle optics, 2 runs (40 atoms, 24 k-points): 83 s (1 k-point for the optics, 118 empty bands) and 30 min (231 empty bands) on 16 vCPUs (Intel Xeon).", "Together these used 11 vCPU-hours."]}}